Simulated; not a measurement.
{"formula": "CaMo(PO4)2", "space_group": "C2/m", "property": "altermagnetism and spin splitting", "method": {"name": "r²SCAN+U (U = 2.7 eV on Mo)", "program": "dft", "known_error": "Its classing of a given order agreed with a second analysis for all 137 antiferromagnets in our tests, so it is as sure as the calculated order and structure."}, "notes": ["These values belong to the calculated collinear order, which may well not be the real one, and another order would have others.", "In the calculated order, spins are opposed in half of the Mo–Mo pairs at 4.79 Å and in all at 5.32 Å. The real crystal's pattern can be another.", "The remaining notes are on the crystal's structure and ground state.", "The gap in r²SCAN+U may be too narrow, but a U on Mo or W can also open a gap in a crystal that is really a metal.", "r²SCAN+U can choose the wrong magnetic order, or give one to a crystal that really has none."], "structure": {"cell": {"a": 7.965, "b": 5.324, "c": 7.108, "beta": 91.97}, "sites": [["Ca", "2a", 0, 0, 0], ["Mo", "2c", 0, 0, 0.5], ["P", "4i", 0.3632, 0, 0.7308], ["O", "4i", 0.2425, 0, 0.5548], ["O", "4i", 0.281, 0, 0.9169], ["O", "8j", 0.0267, 0.2601, 0.2862]], "relaxed_in": "r²SCAN+U (U = 2.7 eV on Mo)", "starting_structure": "a calculated one from the Open Quantum Materials Database"}, "values": {"is_altermagnet": false, "largest_spin_moment_within_a_sphere_μB": 1.1}, "ground_state": {"method": "r²SCAN+U", "program": "dft", "energy_above_hull_meV_per_atom": 5, "magnetic_order": "antiferromagnetic"}, "notes_on_the_results": {"notes": ["It isn't an altermagnet, since a translation takes one spin's atoms to the other's, which makes the two spins' bands the same at every k-point. None of the orders that were searched is one."]}}